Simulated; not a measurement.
{"formula": "Zr3Ti2Rh3", "space_group": "Immm", "property": "Bader charges", "method": {"name": "r²SCAN, with Bader's analysis of the density", "program": "our DFT code", "known_error": "In our tests on over 100 crystals, our DFT code's and VASP's mean charges of an element differed by 0.01 e in the median, and by about 0.3 e at most, in perchlorates, where our DFT code's match a calculation with all the electrons."}, "notes": ["Sites are numbered by element in the order of the structure's list, and are given only where an element's atoms differ by 0.05 e or more.", "A Bader charge is not an oxidation state: in a salt it's usually smaller, and in an alloy it also counts how the atoms share the space.", "Our own script averages the atoms' charges, and gives any maximum of the density on a bond between two like atoms of a non-metal or metalloid to those atoms.", "Electrons between the atoms, as in an electride, count as an atom's unless the density has a maximum there.", "The remaining notes are on the crystal's structure and ground state.", "r²SCAN can give a metal moments that are too large, or that the real one lacks, and can choose the wrong order."], "caution": "The crystal's structure or ground state is in some doubt; see the notes after the results.", "structure": {"cell": {"a": 3.367, "b": 4.466, "c": 18.617}, "sites": [["Zr", "2a", 0, 0, 0], ["Zr", "4j", 0.5, 0, 0.3753], ["Ti", "4i", 0, 0, 0.2419], ["Rh", "2c", 0.5, 0.5, 0], ["Rh", "4j", 0.5, 0, 0.1243]], "relaxed_in": "r²SCAN", "starting_structure": "a calculated one from the Alexandria database"}, "values": {"mean_charges_e": {"Zr": 1.29, "Ti": 0.71, "Rh": -1.76}, "charges_of_unlike_sites_e": {"Zr1": 1.58, "Zr2": 1.14, "Rh1": -1.55, "Rh2": -1.86}, "mean_basin_volumes_Å3": {"Zr": 14.8, "Ti": 13.7, "Rh": 22.7}}, "ground_state": {"method": "r²SCAN", "program": "our DFT code", "energy_above_hull_meV_per_atom": 94, "magnetic_order": "ferromagnetic", "kind_of_order_is_decided_in_this_method": false}, "notes_on_the_results": {"notes": ["The remaining notes are on the crystal's structure and ground state.", "The magnetic order is undecided, since the lowest states are too close to rank with confidence."]}, "run_times": {"this_property": ["Our DFT code, r²SCAN single point with Bader charges (8 atoms, 960 k-points, spin-polarised): 44 s on 16 vCPUs (Intel Xeon)."]}}